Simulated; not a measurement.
{"formula": "Tl3Pm2ErTe6", "space_group": "C2/m", "property": "vacancy", "of": {"defect": "Pm vacancy", "charge": 0}, "method": {"name": "r²SCAN+rVV10 supercell, relaxed in a fixed cell", "program": "our DFT code", "known_error": "In 25 pure metals the vacancy's energy was 0.3 eV from the measured one on average and up to 1.1 eV off, and five vacancies other than O's in compounds with a gap were 0.2 to 1.1 eV too low; no alloy or metallic compound was checked, and of magnetic compounds only two oxides, whose O vacancies were 0.3 and 0.9 eV too high."}, "notes": ["Only the neutral defect was calculated, though in a crystal with a gap a charged one may cost less.", "The values leave out spin–orbit coupling.", "The remaining notes are on the crystal's structure and ground state.", "Pm and Er are calculated as trivalent, with their 4f electrons held in the core, so those moments and levels are left out. Their PAW files are pslibrary's, regenerated with an added f projector that was set by agreement with VASP.", "Without spin–orbit coupling, a narrow gap in r²SCAN+rVV10 of a compound of Sb, Te, Hg or Tl can be too wide as well as too narrow.", "With spin–orbit coupling a gap in r²SCAN+rVV10 is usually too narrow, so it needn't be nearer the real one than the gap without.", "The ground state's values with spin–orbit coupling are our DFT code's without it, plus the changes that VASP finds in r²SCAN, since our DFT code can't add it with our PAW files that hold 4f electrons in the core."], "caution": "The crystal's structure or ground state is in some doubt; see the notes after the results.", "structure": {"cell": {"a": 7.723, "b": 13.374, "c": 8.481, "beta": 107.66}, "sites": [["Tl", "2a", 0, 0, 0], ["Tl", "4g", 0, 0.3304, 0], ["Pm", "4h", 0, 0.1662, 0.5], ["Er", "2d", 0, 0.5, 0.5], ["Te", "4i", 0.2487, 0, 0.7207], ["Te", "8j", 0.235, 0.3375, 0.7179]], "relaxed_in": "r²SCAN+rVV10", "starting_structure": "a calculated one from the Alexandria database"}, "values": {"formation_energy_with_its_atom_put_in_its_element_eV": null, "element_as": null, "change_of_net_moment_without_4f_moments_muB": null}, "ground_state": {"method": "r²SCAN+rVV10", "program": "our DFT code", "energy_above_hull_meV_per_atom": 2, "magnetic_order_without_4f_moments": "none"}, "notes_on_the_results": {"notes": ["Its energy isn't settled. The electrons or holes that it frees crowd the bands of so small a supercell, which can make its energy far too high. In a supercell of 60 atoms that repeats every 13.1 Å, the calculation gave 4.67 eV for the vacancy, against double hcp Pm (space group P6_3/mmc). That is after 1.58 eV was taken off, by an estimate, for electrons or holes that crowd the bands. A lone vacancy's energy in this crystal may be very different, so nothing here counts as a value. A learned potential (PET-OMat) gave DFT its first guess. Seven further starting structures for DFT had a new bond between two of the vacancy's anions, or one anion moved into the empty site. Those gave no clearly lower form.", "The remaining notes are on the crystal's structure and ground state.", "The ground state's band edges weren't searched for again with spin–orbit coupling, so its gap with that may be too wide."]}, "run_times": {"this_property": ["The learned potential PET-OMat, relaxations of a supercell with a vacancy (59 atoms, 1 defect position): 48 s on 16 vCPUs (AMD EPYC).", "Our DFT code, r²SCAN+rVV10 relaxation in a fixed cell, 11 runs (6 k-points): from 35 s (60 atoms, 4 steps) to 5.0 min (59 atoms, 19 steps) on 16 vCPUs, summing to 25 min.", "Our DFT code, r²SCAN+rVV10 single point, 25 runs: from 17 s (12 atoms, 120 k-points) to 4.1 min (59 atoms, 6 k-points, spin-polarised) on 16 vCPUs, summing to 39 min.", "Our DFT code, r²SCAN+rVV10 single point (12 atoms, 30 k-points): 17 s on 4 vCPUs (Intel Xeon).", "Together these used 17 vCPU-hours.", "Its runs, timed or not, include those on the perfect crystal, but not any shared ones behind its element's energy."]}}